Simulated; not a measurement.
{"formula": "BaRh2Zn5", "space_group": "Immm", "property": "relaxed structure and formation energy", "method": {"name": "r²SCAN", "program": "dft", "known_error": "On alloys and other crystals with few anions or none in our tests, it missed measured formation enthalpies by 0.05 eV per atom and volumes by 1.5% on average. Its competing phases and elements may have used any of our builds. Put on one zero, their energies agreed within 0.13 meV per atom in nine of ten, but about one magnetic run in fifty ended in another state."}, "notes": ["A learned potential took the relaxation's first steps, and DFT finished it. No distortion of lower symmetry was looked for, except any that an order of spins or orbitals brings, so the crystal may be unstable against one.", "The hull is built from a list of measured and predicted phases of these elements, in the same method. Most of those were relaxed by a learned potential and then loosely by DFT, which in a few left the potential's cell as it was.", "In our tests the cohesive energies of 22 transition metals missed by 0.4 eV per atom on average, and a compound carries its elements' errors in proportion.", "The states at the Fermi level are averaged over about 0.1 eV.", "A label such as Zn1 counts that element's sites, in the structure's order.", "The formation energy is relative to bcc Ba, fcc Rh and hcp Zn.", "Our list of phases has no other structure of this formula, so none was compared."], "values": {"formation_energy_eV_per_atom": -0.321, "energy_above_hull_meV_per_atom": 88, "cohesive_energy_eV_per_atom": 2.86, "band_gap_eV": 0.0, "states_at_fermi_level_per_eV_per_atom": 0.42, "unenhanced_sommerfeld_coefficient_mJ_per_K2_per_mol_of_atoms": 0.99, "density_g_per_cm3": 6.94, "volume_Å3_per_atom": 20.04, "magnetic_order": "none", "dimensions_of_bonding": 3, "is_polar": false, "nearest_neighbours_Å": {"Rh–Zn": 2.42, "Ba–Rh": 3.49}, "neighbours": {"Ba": "4 Rh at 3.49 Å, 14 Zn (4 at 3.57, 2 at 3.66 and 8 at 3.67 Å) and 2 Ba at 4.20 Å", "Rh": "7 Zn (1 at 2.42, 2 at 2.51 and 4 at 2.54 Å) and 2 Ba at 3.49 Å", "Zn1": "2 Rh at 2.42 Å (180° apart), 8 Zn at 3.12 Å and 2 Ba at 3.66 Å", "Zn2": "3 Rh (1 at 2.51 and 2 at 2.54 Å), 5 Zn (1 at 2.64, 2 at 2.74 and 2 at 3.12 Å) and 3 Ba (1 at 3.57 and 2 at 3.67 Å)"}, "lowest_mixture_of_other_formulas": [{"formula": "BaRhZn3", "space_group": "Imma", "share_of_atoms": 0.625, "formation_energy_eV_per_atom": -0.397, "structure_is_from": "OQMD"}, {"formula": "RhZn2", "space_group": "Cmcm", "share_of_atoms": 0.375, "formation_energy_eV_per_atom": -0.428, "structure_is_from": "Alexandria"}], "energy_above_that_mixture_meV_per_atom": 88}, "structure": {"cell": {"a": 4.202, "b": 7.324, "c": 10.422}, "sites": [["Ba", "2a", 0, 0, 0], ["Rh", "4j", 0.5, 0, 0.2679], ["Zn", "2d", 0.5, 0, 0.5], ["Zn", "8l", 0, 0.18, 0.3181]], "relaxed_in": "r²SCAN", "before_relaxation": {"source": "a calculated one from the Alexandria database", "space_group": "Immm", "cell": {"a": 4.218, "b": 7.432, "c": 10.33}, "sites": [["Ba", "2a", 0, 0, 0], ["Rh", "4j", 0.5, 0, 0.2621], ["Zn", "2d", 0.5, 0, 0.5], ["Zn", "8l", 0, 0.1802, 0.3268]]}}, "notes_on_the_results": {"notes": ["No lower state came from starting with parallel or opposed spins."]}, "run_times": {"relaxation_and_ground_state": ["The learned potential PET-MAD, first guess at the structure, which DFT may not use (8 atoms): 10 s on 4 vCPUs (Intel Xeon).", "r²SCAN single point, 7 runs (8 atoms): from 9 s (72 k-points, spin-polarised) to 23 s (288 k-points, spin-polarised, light settings) on 4 vCPUs (AMD EPYC), summing to 1.7 min.", "r²SCAN single point, 4 runs (16 atoms, 144 k-points, spin-polarised, light settings): 10 to 14 s each on 16 vCPUs (AMD EPYC), summing to 50 s.", "r²SCAN relaxation, 2 runs (8 atoms): 10 s (288 k-points, 6 steps) and 13 s (540 k-points, 5 steps) on 16 vCPUs (AMD EPYC).", "r²SCAN single point with band energies (8 atoms, 288 k-points, bands at 244 k-points): 14 s on 16 vCPUs (AMD EPYC).", "Together these used 31 vCPU-minutes."]}}